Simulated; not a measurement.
{"material": "CuPd(110) on VC(001) (rock salt structure)", "family": "metal films on conducting carbides and nitrides", "design": {"metal": "CuPd(110)", "substrate": "VC(001)"}, "interface": "CuPd(110) on VC(001) (rock salt structure)", "metal_structure": "caesium chloride", "model": "A clean film on a clean face, at 0 K. It is strained to a common cell with at least six of its atoms to a layer, and never to a smaller one or a multiple of that, even where the two lattices match, so it usually meets the face at many different sites. The work of adhesion is the work to part them, or twice the metal's surface energy if that is less. The contact angle follows from it by the Young–Dupré equation.", "method": "r²SCAN+rVV10 with PAW at 450 eV, in the DFT code. The learned potential PET-MAD searched for the face's reconstruction and the film's placing, and DFT relaxed the lowest that it found, with the ceramic's lower half held and the film's outer layers rigid. There is no dipole correction. Each material's crystal and surface energy, and an insulator's band edges, were calculated once beforehand, and aren't among this design's timed runs.", "check_against_measurements": {"summary": "The work of adhesion was compared with published wetting, mostly read at second hand (Samsonov 1980, Xiao 1996, Nicholas 1998, Frage 2002, and others). Nearly all is of liquid drops, whose works were divided by 0.78, the median ratio of the liquids' measured tensions to the calculated surface energies. Only six pairs on these crystals were scored, too few for a verdict. Changes between Ag, Cu, Co and Ni on TiN were 0.89 J/m² off, against 1.68 for predicting none. The one change of substrate was 2.7 J/m² off, against a single doubtful angle for Co on ZrN, so the least change is supported only for a change of metal. On TiN and TiC, Ag, Cu, Co and Sn came out 0.5 to 1.2 J/m² too high. Pairs that reacted in the laboratory or were disputed were left out, though some are allowed here, such as Co on TiC. The angle was not scored, and the height is unchecked. Those six are all on the rock salt structure. Two that were found later, Cu on Mo₂C and Ag on Ti₂SnC, were missed by 0.1 and 0.2 J/m². The second was calculated to wet fully, so its value is just twice silver's surface energy. The other structures are unchecked, as are films of Sb, Bi and compounds.", "properties": {"work of adhesion": {"bar": "missed, with an error in a change of 1.30 J/m² where at most 0.45 was allowed, on 4 independent changes where 8 were needed", "least_change_taken_as_resolved": "1.5 J/m²"}}}, "warnings": ["The film is perfectly ordered, and none of its elements is let gather at a face. Its contact angle is only formal."], "work_of_adhesion_J_per_m2": 2.73, "work_to_part_J_per_m2": 2.73, "work_to_part_before_sides_relax_J_per_m2": 3.0, "work_to_part_by_PET_MAD_J_per_m2": 2.05, "given_back_as_sides_relax_J_per_m2": {"film": 0.22, "ceramic": 0.05}, "contact_angle_degrees": 66, "metal_surface_energy_J_per_m2": 1.95, "ceramic_surface_energy_mean_of_both_faces_J_per_m2": 1.71, "first_layer_above_highest_ceramic_atom_angstrom": 2.04, "first_layer_to_nearest_ceramic_atom": {"Cu–C": {"least_angstrom": 2.01, "mean_angstrom": 2.33, "film_atoms": 6, "film_atoms_near_the_least": 4, "near_means_within_angstrom": 0.35}, "Cu–V": {"least_angstrom": 2.56, "mean_angstrom": 2.64, "film_atoms": 6, "film_atoms_near_the_least": 6, "near_means_within_angstrom": 0.35}, "Pd–C": {"least_angstrom": 2.1, "mean_angstrom": 2.28, "film_atoms": 6, "film_atoms_near_the_least": 5, "near_means_within_angstrom": 0.35}, "Pd–V": {"least_angstrom": 2.55, "mean_angstrom": 2.64, "film_atoms": 6, "film_atoms_near_the_least": 6, "near_means_within_angstrom": 0.35}}, "in_the_top_angstrom_of_a_cell_of_the_bare_face": "1 C and 1 V", "area_angstrom2": 77.1, "film_principal_strains": [0.0465, -0.0134], "angle_as_laid_between_film_shortest_in_plane_bond_and_face_shortest_repeat_degrees": 16.7, "k_mesh": [3, 3, 1], "crystals": ["CuPd is indexed in Pm-3m, with a = 2.966 Å, as DFT relaxed it. It started from the Crystallography Open Database's entry 9008813, which PET-MAD relaxed first."], "structure_relaxed_by_PET_MAD": {"cell_angstrom": [[-8.779, 0.0, 0.0], [-2.926, -8.779, 0.0], [0.0, 0.0, 25.718]], "elements": ["C", "C", "C", "C", "C", "C", "C", "C", "C", "V", "V", "V", "V", "V", "V", "V", "V", "V", "C", "C", "C", "C", "C", "C", "C", "C", "C", "V", "V", "V", "V", "V", "V", "V", "V", "V", "C", "C", "C", "C", "C", "C", "C", "C", "C", "V", "V", "V", "V", "V", "V", "V", "V", "V", "C", "C", "C", "C", "C", "C", "C", "C", "C", "V", "V", "V", "V", "V", "V", "V", "V", "V", "Pd", "Pd", "Pd", "Pd", "Pd", "Pd", "Cu", "Cu", "Cu", "Cu", "Cu", "Cu", "Pd", "Pd", "Pd", "Pd", "Pd", "Pd", "Cu", "Cu", "Cu", "Cu", "Cu", "Cu", "Pd", "Pd", "Pd", "Pd", "Pd", "Pd", "Cu", "Cu", "Cu", "Cu", "Cu", "Cu", "Pd", "Pd", "Pd", "Pd", "Pd", "Pd", "Cu", "Cu", "Cu", "Cu", "Cu", "Cu"], "positions_angstrom": [[-7.316, -4.39, 5.5], [-7.316, -1.464, 5.5], [-4.39, -4.39, 5.5], [-4.39, -1.464, 5.5], [-7.316, -7.316, 5.5], [-1.464, -4.39, 5.5], [-1.464, -1.464, 5.5], [-4.39, -7.316, 5.5], [-10.242, -7.316, 5.5], [-8.779, -5.853, 5.676], [-8.779, -2.926, 5.676], [-5.853, -5.853, 5.676], [-5.853, -2.926, 5.676], [-5.853, -0.0, 5.676], [-2.927, -5.853, 5.676], [-2.927, -2.926, 5.676], [-2.927, -0.0, 5.676], [-0.0, -0.0, 5.676], [-8.779, -5.852, 7.616], [-8.779, -2.926, 7.616], [-5.852, -5.852, 7.616], [-5.852, -2.926, 7.616], [-8.779, -8.778, 7.616], [-2.926, -5.852, 7.616], [-2.926, -2.926, 7.616], [-5.852, -8.778, 7.616], [-2.926, -8.778, 7.616], [-7.316, -4.389, 7.616], [-7.316, -1.463, 7.616], [-4.389, -4.389, 7.616], [-4.389, -1.463, 7.616], [-7.316, -7.316, 7.616], [-1.463, -4.389, 7.616], [-1.463, -1.463, 7.616], [-4.389, -7.316, 7.616], [-10.242, -7.316, 7.616], [-7.318, -4.393, 9.673], [-7.313, -1.467, 9.694], [-4.39, -4.396, 9.681], [-4.392, -1.475, 9.673], [-7.323, -7.32, 9.685], [-1.461, -4.382, 9.672], [-1.46, -1.457, 9.67], [-4.39, -7.314, 9.672], [-10.237, -7.316, 9.689], [-8.783, -5.845, 9.661], [-8.779, -2.924, 9.652], [-5.862, -5.851, 9.654], [-5.858, -2.938, 9.659], [-5.854, -0.007, 9.663], [-2.917, -5.84, 9.662], [-2.926, -2.931, 9.658], [-2.94, -0.002, 9.657], [0.013, 0.007, 9.658], [-8.776, -5.836, 11.873], [-8.79, -2.905, 11.889], [-5.843, -5.871, 11.886], [-5.863, -2.953, 11.852], [-5.848, -0.019, 11.904], [-2.915, -5.844, 11.826], [-2.935, -2.927, 11.865], [-2.924, -0.01, 11.818], [-0.002, 0.021, 11.846], [-7.328, -4.409, 11.617], [-7.302, -1.475, 11.65], [-4.394, -4.408, 11.637], [-4.367, -1.502, 11.619], [-7.334, -7.336, 11.647], [-1.441, -4.363, 11.619], [-1.451, -1.411, 11.611], [-4.411, -7.304, 11.611], [-10.252, -7.301, 11.64], [-14.161, -0.776, 13.949], [-9.923, -2.696, 13.884], [-14.939, -3.602, 13.893], [-11.307, -5.439, 13.876], [-15.989, -6.946, 14.174], [-12.077, -8.294, 13.903], [-7.74, -1.612, 14.182], [-12.428, -2.986, 13.813], [-8.682, -4.959, 13.801], [-13.785, -5.946, 13.832], [-9.695, -7.454, 14.145], [-11.586, -0.336, 13.788], [-7.252, -0.171, 16.146], [-12.081, -1.691, 15.983], [-8.18, -3.261, 16.032], [-13.066, -4.541, 15.965], [-9.137, -6.019, 16.103], [-13.991, -7.586, 15.974], [-14.551, -2.341, 16.067], [-10.647, -3.904, 16.023], [-15.432, -5.312, 16.01], [-11.607, -6.767, 16.048], [-16.476, -8.329, 16.15], [-9.648, -1.035, 15.987], [-14.036, -0.95, 18.12], [-10.134, -2.413, 18.12], [-15.011, -3.876, 18.12], [-11.11, -5.34, 18.12], [-15.987, -6.803, 18.12], [-12.085, -8.266, 18.12], [-7.696, -1.682, 18.12], [-12.573, -3.145, 18.12], [-8.671, -4.608, 18.12], [-13.548, -6.071, 18.12], [-9.647, -7.534, 18.12], [-11.598, -0.218, 18.12], [-7.208, -0.219, 20.218], [-12.085, -1.682, 20.218], [-8.184, -3.145, 20.218], [-13.061, -4.608, 20.218], [-9.159, -6.071, 20.218], [-14.036, -7.534, 20.218], [-14.524, -2.413, 20.218], [-10.622, -3.876, 20.218], [-15.499, -5.339, 20.218], [-11.598, -6.802, 20.218], [-16.474, -8.266, 20.218], [-9.647, -0.95, 20.218]]}, "structure_relaxed_by_DFT": {"cell_angstrom": [[-8.779, 0.0, 0.0], [-2.926, -8.779, 0.0], [0.0, 0.0, 25.718]], "elements": ["C", "C", "C", "C", "C", "C", "C", "C", "C", "V", "V", "V", "V", "V", "V", "V", "V", "V", "C", "C", "C", "C", "C", "C", "C", "C", "C", "V", "V", "V", "V", "V", "V", "V", "V", "V", "C", "C", "C", "C", "C", "C", "C", "C", "C", "V", "V", "V", "V", "V", "V", "V", "V", "V", "C", "C", "C", "C", "C", "C", "C", "C", "C", "V", "V", "V", "V", "V", "V", "V", "V", "V", "Pd", "Pd", "Pd", "Pd", "Pd", "Pd", "Cu", "Cu", "Cu", "Cu", "Cu", "Cu", "Pd", "Pd", "Pd", "Pd", "Pd", "Pd", "Cu", "Cu", "Cu", "Cu", "Cu", "Cu", "Pd", "Pd", "Pd", "Pd", "Pd", "Pd", "Cu", "Cu", "Cu", "Cu", "Cu", "Cu", "Pd", "Pd", "Pd", "Pd", "Pd", "Pd", "Cu", "Cu", "Cu", "Cu", "Cu", "Cu"], "positions_angstrom": [[-7.316, -4.39, 5.5], [-7.316, -1.464, 5.5], [-4.39, -4.39, 5.5], [-4.39, -1.464, 5.5], [-7.316, -7.316, 5.5], [-1.464, -4.39, 5.5], [-1.464, -1.464, 5.5], [-4.39, -7.316, 5.5], [-10.242, -7.316, 5.5], [-8.779, -5.853, 5.676], [-8.779, -2.926, 5.676], [-5.853, -5.853, 5.676], [-5.853, -2.926, 5.676], [-5.853, -0.0, 5.676], [-2.927, -5.853, 5.676], [-2.927, -2.926, 5.676], [-2.927, -0.0, 5.676], [-0.0, -0.0, 5.676], [-8.779, -5.852, 7.616], [-8.779, -2.926, 7.616], [-5.852, -5.852, 7.616], [-5.852, -2.926, 7.616], [-8.779, -8.778, 7.616], [-2.926, -5.852, 7.616], [-2.926, -2.926, 7.616], [-5.852, -8.778, 7.616], [-2.926, -8.778, 7.616], [-7.316, -4.389, 7.616], [-7.316, -1.463, 7.616], [-4.389, -4.389, 7.616], [-4.389, -1.463, 7.616], [-7.316, -7.316, 7.616], [-1.463, -4.389, 7.616], [-1.463, -1.463, 7.616], [-4.389, -7.316, 7.616], [-10.242, -7.316, 7.616], [-7.319, -4.394, 9.693], [-7.311, -1.466, 9.705], [-4.39, -4.393, 9.7], [-4.39, -1.471, 9.687], [-7.324, -7.32, 9.691], [-1.459, -4.381, 9.692], [-1.455, -1.454, 9.682], [-4.39, -7.31, 9.685], [-10.239, -7.314, 9.7], [-8.787, -5.857, 9.63], [-8.766, -2.916, 9.625], [-5.856, -5.848, 9.624], [-5.853, -2.928, 9.633], [-5.866, -0.006, 9.628], [-2.924, -5.848, 9.63], [-2.929, -2.933, 9.62], [-2.934, -0.001, 9.624], [0.023, 0.002, 9.629], [-8.772, -5.836, 11.854], [-8.792, -2.905, 11.861], [-5.841, -5.874, 11.866], [-5.863, -2.951, 11.828], [-5.842, -0.017, 11.862], [-2.913, -5.843, 11.798], [-2.933, -2.924, 11.85], [-2.924, -0.008, 11.773], [-0.005, 0.021, 11.814], [-7.334, -4.42, 11.618], [-7.306, -1.474, 11.655], [-4.389, -4.404, 11.652], [-4.353, -1.486, 11.618], [-7.324, -7.345, 11.627], [-1.444, -4.358, 11.622], [-1.46, -1.407, 11.606], [-4.416, -7.307, 11.614], [-10.238, -7.3, 11.642], [-14.197, -0.748, 13.891], [-9.931, -2.677, 13.84], [-14.919, -3.605, 13.844], [-11.338, -5.458, 13.829], [-16.03, -6.916, 14.138], [-12.068, -8.356, 13.854], [-7.73, -1.656, 14.18], [-12.428, -2.99, 13.796], [-8.709, -4.934, 13.797], [-13.805, -5.967, 13.822], [-9.723, -7.436, 14.143], [-11.613, -0.304, 13.758], [-7.245, -0.178, 16.094], [-12.084, -1.682, 15.938], [-8.178, -3.287, 15.988], [-13.068, -4.55, 15.921], [-9.158, -6.015, 16.071], [-13.993, -7.596, 15.921], [-14.548, -2.348, 16.01], [-10.653, -3.897, 15.964], [-15.434, -5.324, 15.979], [-11.614, -6.787, 15.994], [-16.475, -8.326, 16.088], [-9.642, -1.043, 15.949], [-14.043, -0.955, 18.053], [-10.142, -2.418, 18.053], [-15.019, -3.881, 18.053], [-11.117, -5.344, 18.053], [-15.994, -6.808, 18.053], [-12.092, -8.271, 18.053], [-7.703, -1.687, 18.053], [-12.58, -3.15, 18.053], [-8.678, -4.613, 18.053], [-13.556, -6.076, 18.053], [-9.654, -7.539, 18.053], [-11.605, -0.224, 18.053], [-7.215, -0.224, 20.151], [-12.092, -1.687, 20.151], [-8.191, -3.15, 20.151], [-13.068, -4.613, 20.151], [-9.166, -6.076, 20.151], [-14.043, -7.539, 20.151], [-14.531, -2.418, 20.151], [-10.629, -3.881, 20.151], [-15.506, -5.344, 20.151], [-11.605, -6.808, 20.151], [-16.482, -8.271, 20.151], [-9.654, -0.955, 20.151]]}, "run_times": ["search of a film's placings with PET-MAD (120 atoms): 58 s on 16 vCPUs (AMD EPYC).", "r²SCAN+rVV10 relaxation of a slab, 5 runs (48 to 120 atoms): 52 to 474 s each on 16 vCPUs (AMD EPYC)."]}